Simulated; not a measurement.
{"formula": "Zr2FeRu", "space_group": "P4/mmm", "property": "Bader charges", "method": {"name": "r²SCAN, with Bader's analysis of the density", "program": "our DFT code", "known_error": "In our tests on over 100 crystals, our DFT code's and VASP's mean charges of an element differed by 0.01 e in the median, and by about 0.3 e at most, in perchlorates, where our DFT code's match a calculation with all the electrons."}, "notes": ["A Bader charge is not an oxidation state: in a salt it's usually smaller, and in an alloy it also counts how the atoms share the space.", "Our own script averages the atoms' charges, and gives any maximum of the density on a bond between two like atoms of a non-metal or metalloid to those atoms.", "Electrons between the atoms, as in an electride, count as an atom's unless the density has a maximum there.", "The remaining notes are on the crystal's structure and ground state.", "r²SCAN puts the magnetic metals Cr, Fe and Co too low in energy beside many of their compounds, so one that has been made can seem unstable, most of all where that element is among its competing phases.", "r²SCAN can give a metal moments that are too large, or that the real one lacks, and can choose the wrong order."], "values": {"mean_charges_e": {"Zr": 1.4, "Fe": -1.21, "Ru": -1.59}, "mean_basin_volumes_Å3": {"Zr": 13.7, "Fe": 17.9, "Ru": 21.7}}, "structure": {"cell": {"a": 3.233, "c": 6.415}, "sites": [["Zr", "2g", 0, 0, 0.2443], ["Fe", "1c", 0.5, 0.5, 0], ["Ru", "1d", 0.5, 0.5, 0.5]], "relaxed_in": "r²SCAN", "starting_structure": "a calculated one from the Alexandria database"}, "ground_state": {"method": "r²SCAN", "program": "our DFT code", "energy_above_hull_meV_per_atom": 60, "magnetic_order": "antiferromagnetic"}, "run_times": {"this_property": ["Our DFT code, r²SCAN single point with Bader charges (8 atoms, 1,734 k-points, spin-polarised): 63 s on 16 vCPUs (AMD EPYC)."]}}